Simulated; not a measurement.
{"formula": "Tc3P", "space_group": "I-42m", "property": "optical response and colour of a metal", "method": {"name": "r²SCAN", "program": "dft", "known_error": "In our tests on 21 metals, its reflectance near 633 nm missed the measured one by 4 percentage points in the median, but by 19 to 28 in copper, TiN and AuAl₂, and in an earlier test by 38 in VN."}, "notes": ["The spectrum is that of independent particles, without local fields or spin–orbit coupling. The free electrons' damping isn't calculated, but taken as 0.1 eV. The transitions between bands are smeared by 0.1 eV, and their lifetimes, which would smooth peaks and dips, are left out.", "A reflectance is a flat surface's at normal incidence, and the colour is that of its mirror reflection in daylight. They and ε are means over polarisations. The film is free-standing and has that mean ε, and the sunlight is AM1.5G. The sphere is far smaller than the wavelength, and a value for a range is a mean over photon energy.", "The lowest plasmon is taken as the first energy at which ε₁ rises through zero with an ε₂ under 2, or under 5 if that zero is sharp."], "values": {"unscreened_plasma_energy_of_free_electrons_eV": 1.89, "least_unscreened_plasma_energy_over_polarisations_eV": 1.74, "polarisation_of_plasmon_and_onset": "along c", "lowest_plasmon_eV": null, "interband_onset_eV": null, "reflectance_percent": {"450 nm": 62, "550 nm": 64, "633 nm": 63, "650 nm": 64}, "permittivity_at_633_nm": {"ε1": 1.5, "ε2": 39}, "interband_ε2": {"0.5 eV": 113, "0.75 eV": 87, "1 eV": 67, "1.25 eV": 54, "1.5 eV": 48, "2 eV": 39, "3 eV": 22, "5 eV": 13}, "colour_CIELAB": {"L*": 84, "a*": 0, "b*": 1, "C*": 1}, "sunlight_absorbed_by_an_opaque_piece_percent": 35, "daylight_through_a_10_nm_film_percent": 11, "width_of_hyperbolic_range_eV": 0.0, "absorption_of_a_small_sphere_in_water_um2_per_um3": {"400 to 700 nm": 8.8, "700 to 1350 nm": 2.7}, "mean_interband_ε2_from_800_to_2500_nm": 71}, "structure": {"cell": {"a": 9.477, "c": 4.829}, "sites": [["Tc", "8f", 0.3485, 0, 0], ["Tc", "8i", 0.0984, 0.0984, 0.1931], ["Tc", "8i", 0.2045, 0.2045, 0.7052], ["P", "8g", 0.291, 0, 0.5]], "relaxed_in": "r²SCAN", "starting_structure": "a calculated one from the Materials Project"}, "ground_state": {"method": "r²SCAN", "program": "dft", "energy_above_hull_meV_per_atom": 0, "magnetic_order": "none"}, "notes_on_the_results": {"notes": ["The free electrons' plasma energy is 1.89 eV (1.7 across c and 2.2 along c). The plasmon is given for light polarised along c, where the crystal conducts best. That polarisation's ε₁ doesn't rise through zero between 0.1 and 24 eV, so it has no plasmon there.", "For light polarised along c, the ε₂ of the transitions between bands is already over 1 at 0.3 eV, the lowest energy that is looked at, so no onset is given.", "The absorption of a small sphere of it in water has no strong, clear peak between 0.5 and 5 eV, but rises to 42 μm² per μm³ by 5 eV. The sphere's plasmon needs ε₁ near −3.5 and a small ε₂.", "From 1.58 eV to 1.69 eV, ε₁ is negative for one polarisation and positive for another. But to count as hyperbolic it has to be larger in size than ε₂ in both, and no such range is 0.05 eV wide. Within that stretch it comes nearest at 1.64 eV, where ε is −0.90 + 44i across c and 10 + 45i along c.", "The remaining notes are on the crystal's structure and ground state.", "The crystal's relaxation began in space group I-4 with 16 atoms in the primitive cell, and ended within 0.03 Å of the higher symmetry of space group I-42m."]}, "run_times": {"this_property": ["r²SCAN single point with independent-particle optics (16 atoms, 320 k-points, 128 empty bands): 85 min on 16 vCPUs (AMD EPYC)."]}}